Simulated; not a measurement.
{"formula": "Ta3VRu", "space_group": "C2/m", "property": "magnetic moments under pressure", "method": {"name": "r²SCAN, from cells of slightly less and more volume with the shape and atoms relaxed, at 0 K", "program": "our DFT code", "known_error": "In our tests of r²SCAN on three strongly magnetic metals, the net moment's fall with pressure was within 12% of the measured one in two of them, but three times too small in YFe₂, and in 29 crystals whose d ln m/d ln V was 1 or more, another meta-GGA found no magnetic order in half, and typically differed by a factor of two in the rest."}, "notes": ["The values leave out spin–orbit coupling."], "caution": "The crystal's structure or ground state is in some doubt; see the notes after the results.", "values": {"log_moment_slope_with_log_volume": null, "hydrostatic_bulk_modulus_GPa": 223}, "structure": {"cell": {"a": 10.153, "b": 3.15, "c": 10.089, "beta": 90.7}, "sites": [["Ta", "4i", 0.1426, 0, 0.4546], ["Ta", "4i", 0.251, 0, 0.7495], ["Ta", "4i", 0.3561, 0, 0.0483], ["V", "4i", 0.45, 0, 0.3463], ["Ru", "4i", 0.0501, 0, 0.1514]], "relaxed_in": "r²SCAN", "starting_structure": "a calculated one from the Alexandria database"}, "ground_state": {"method": "r²SCAN", "program": "our DFT code", "energy_above_hull_meV_per_atom": 70, "magnetic_order": "antiferromagnetic", "kind_of_order_is_decided_in_this_method": false}, "repeats": [{"of": "a calculation under pressure", "report": ["Where the record gives no value, any figure that this repeat has for it isn't a value either.", "This is VASP's calculation of the response to pressure, in r²SCAN, after the crystal was relaxed again.", "Under pressure: with 2% less and more volume (steps of 0.02 in ln V), and the shape and atoms relaxed, in the same magnetic order, the pressure changes by +4.59 and −4.20 GPa, which is a bulk modulus of 220 GPa.", "The moments are lost when squeezed, so no slope is given. From the squeezed cell to the stretched one, the integral of the spin density's size is 0.014, 0.061 and 0.101 μB per atom.", "To allow for noise, this repeat takes a kink 1.5 times as large as a first run would. It may leave a strained cell's shape less fully relaxed."], "run_times": {"this_calculation": ["The learned potential PET-OMat, finite-difference Hessian to precondition DFT's relaxation, 5 runs (10 atoms): 11 to 14 s each on 4 vCPUs (AMD EPYC), summing to 64 s."]}}], "notes_on_the_results": {"notes": ["With 2% less and more volume (steps of 0.02 in ln V), and the shape and atoms relaxed, in the same magnetic order, the pressure changes by +4.65 and −4.26 GPa, which is a bulk modulus of 223 GPa. Each 1% of volume changes a by 0.35%, b by 0.32% and c by 0.32%, and the angles too.", "The moments are lost when squeezed, so no slope is given. From the squeezed cell to the stretched one, the integral of the spin density's size is 0.000, 0.061 and 0.102 μB per atom.", "The remaining notes are on the crystal's structure and ground state.", "The magnetic order is undecided, since the lowest states are too close to rank with confidence. Only some starts reach its moments, and DFT often gives such a metal moments that the real one lacks, so this one's may not be real."]}, "run_times": {"this_property": ["Our DFT code, r²SCAN relaxation in a fixed cell, 8 runs (10 atoms, 576 k-points, spin-polarised): from 48 s (3 steps) to 1.9 min (5 steps) on 16 vCPUs (AMD EPYC), summing to 10 min."]}}